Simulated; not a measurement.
{"formula": "Sr2Pt4Al3Ge", "space_group": "P-4m2", "property": "plasma frequency and Fermi velocity", "method": {"name": "r²SCAN", "program": "The DFT code and BoltzTraP2 26.3.1", "known_error": "In our tests on 28 metals, its plasma frequencies missed the measured ones by 13% in the median and were mostly too high, most of all in the magnets Fe and FeSn, at 1.7 and 2.6 times the measured."}, "notes": ["BoltzTraP2 interpolated the bands from 660 irreducible k-points. The sums over the Fermi surface are at 300 K, without spin–orbit coupling. The plasma frequency is Drude's, unscreened. All electrons are taken to have one mean free path λ, which isn't calculated. Correlations that make electrons heavier are left out."], "values": {"plasma_frequency_eV": 4.68, "rms_fermi_velocity_1e5_m_per_s": 6.09, "resistivity_times_mean_free_path_1e-16_ohm_m2": 14.5, "lowest_plasma_frequency_eV": 2.99, "highest_plasma_frequency_eV": 5.32, "resistivity_times_mean_free_path_along_best_axis_1e-16_ohm_m2": 11.4, "resistivity_times_mean_free_path_along_worst_axis_1e-16_ohm_m2": 32.3}, "structure": {"cell": {"a": 4.445, "c": 9.957}, "sites": [["Sr", "2g", 0, 0.5, 0.2476], ["Pt", "1a", 0, 0, 0], ["Pt", "1b", 0.5, 0.5, 0], ["Pt", "2g", 0, 0.5, 0.6263], ["Al", "1c", 0.5, 0.5, 0.5], ["Al", "2g", 0, 0.5, 0.8791], ["Ge", "1d", 0, 0, 0.5]], "relaxed_in": "r²SCAN", "starting_structure": "a calculated one from the Alexandria database"}, "ground_state": {"method": "r²SCAN", "program": "dft", "energy_above_hull_meV_per_atom": 51, "magnetic_order": "none"}, "notes_on_the_results": {"notes": ["The plasma frequency is 5.32 eV in the ab plane and 2.99 along c, with a root mean square of 4.68. On their own k-mesh, these sums have 0.44 states per eV and atom at the Fermi level.", "The resistivity times λ is 11.4 × 10⁻¹⁶ Ω m² in the ab plane and 32.3 along c, with a harmonic mean of 14.5."]}, "run_times": {"this_property": ["r²SCAN single point with band energies (10 atoms, 256 k-points, bands at 50 k-points): 27 s on 4 vCPUs (AMD EPYC).", "r²SCAN single point with band energies, 6 runs (10 atoms, 256 k-points): from 14 s (bands at 270 k-points) to 33 s (bands at 320 k-points) on 16 vCPUs (AMD EPYC), summing to 2.5 min.", "BoltzTraP2, band interpolation and Boltzmann transport, 4 runs (10 atoms): from 9 s (8 bands, 50 irreducible k-points) to 12 s (10 bands, 660 irreducible k-points) on 4 vCPUs (AMD EPYC), summing to 41 s.", "Together these used 45 vCPU-minutes."]}}